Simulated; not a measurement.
{"formula": "Ca5La", "space_group": "Amm2", "property": "electric field gradients and quadrupole couplings", "method": {"name": "r²SCAN", "program": "dft", "known_error": "In our tests on 74 crystals, none a known magnet or with a U, 83 quadrupole couplings lay typically 10% from the measured ones, but small ones can be far off, and in four salts with nearly degenerate d orbitals Fe's Mössbauer splittings were mostly 1.6 to 3 times too large."}, "notes": ["The gradients are for atoms at rest. Vzz is the tensor's principal value of largest size. A coupling is the size of eQVzz/h, for the isotope's tabulated quadrupole moment Q (Stone, IAEA, INDC(NDS)-0833, 2021). A site's number counts its element's sites in the structure's order.", "The gradients are those of the magnetic state, whose order, uneven filling of the orbitals or slight distortion can give a site a gradient or an asymmetry that the structure's symmetry forbids. Where it makes a site's atoms differ, the largest is given. An NQR line leaves out the hyperfine field of that order, which would split it.", "The remaining notes are on the crystal's structure and ground state.", "r²SCAN can give a metal moments that are too large, or that the real one lacks, and can choose the wrong order."], "caution": "Some of these results are doubtful; see the notes after them.", "values": {"sites": {"Ca1": {"Vzz_1e21_V_per_m2": 0.06, "asymmetry": 0.12, "isotope": "43Ca", "quadrupole_coupling_size_MHz": 0.056, "highest_NQR_line_MHz": 0.012}, "Ca2": {"Vzz_1e21_V_per_m2": 0.19, "asymmetry": 0.91, "isotope": "43Ca", "quadrupole_coupling_size_MHz": 0.19, "highest_NQR_line_MHz": 0.037}, "Ca3": {"Vzz_1e21_V_per_m2": 0.4, "asymmetry": 0.36, "isotope": "43Ca", "quadrupole_coupling_size_MHz": 0.391, "highest_NQR_line_MHz": 0.083}, "Ca4": {"Vzz_1e21_V_per_m2": -0.36, "asymmetry": 0.03, "isotope": "43Ca", "quadrupole_coupling_size_MHz": 0.353, "highest_NQR_line_MHz": 0.076}, "Ca5": {"Vzz_1e21_V_per_m2": 0.3, "asymmetry": 0.88, "isotope": "43Ca", "quadrupole_coupling_size_MHz": 0.295, "highest_NQR_line_MHz": 0.058}, "La": {"Vzz_1e21_V_per_m2": -2.56, "asymmetry": 0.68, "Vzz_axis": "along c", "isotope": "139La", "quadrupole_coupling_size_MHz": 12.8, "highest_NQR_line_MHz": 2.6}}}, "structure": {"cell": {"a": 6.39, "b": 3.874, "c": 20.517}, "sites": [["Ca", "2a", 0, 0, 0], ["Ca", "2a", 0, 0, 0.3313], ["Ca", "2a", 0, 0, 0.6649], ["Ca", "2b", 0.5, 0, 0.4423], ["Ca", "2b", 0.5, 0, 0.7736], ["La", "2b", 0.5, 0, 0.1095]], "relaxed_in": "r²SCAN", "starting_structure": "a calculated one from the Alexandria database"}, "ground_state": {"method": "r²SCAN", "program": "dft", "energy_above_hull_meV_per_atom": 22, "magnetic_order": "ferromagnetic"}, "notes_on_the_results": {"notes": ["At Ca1, Ca2, Ca3, Ca4 and Ca5, a coarser mesh of k-points may change the gradient by up to a quarter, or by 0.04 × 10²¹ V/m² where it is small.", "Where the asymmetry is near 1, Vzz's sign and axis say little.", "The remaining notes are on the crystal's structure and ground state.", "Another structure of this formula, one from Alexandria in space group P-6m2, lies 17 meV per atom below the crystal."]}, "run_times": {"this_property": ["r²SCAN single point with electric field gradients, 3 runs (6 atoms, spin-polarised): from 6.5 min to 18 min (both of those: 1,620 k-points) on 16 vCPUs, summing to 34 min."]}}